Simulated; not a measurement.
{"material": "amorphous Ni₇₀B₃₀", "family": "amorphous metals", "design": {"base": "Ni", "second": "B", "second_percent": 30, "third": null, "third_percent": 0, "fourth": null, "fourth_percent": 0}, "nominal_atomic_percent": {"B": 30.0, "Ni": 70.0}, "method": "One cell of this glass, which learned potentials quenched from the melt and DFT then relaxed. One cell's values scatter about the glass's. So fast a quench leaves more disorder than a real glass has, and the composition may really crystallise or unmix. VASP then calculated the cells in r²SCAN at one k-point, without spin. A cell counts as relaxed if no force is over 0.15 eV/Å. For the moduli, our DFT code relaxed the atoms of this cell further, to a tolerance of 0.01 eV/Å, in r²SCAN at one k-point, at VASP's volume and with spin treated as in VASP. No atom moved by more than 0.02 Å. Our DFT code then relaxed the atoms again under each of six strains, at ±1%. A cell gives no moduli if an atom then moves by over 0.15 Å. One k-point is coarse for a metal, so a finer mesh could move the moduli either way. The moduli are Voigt's averages, an upper bound. Neighbours are counted within the mean of their solid-angle shells (but within 0.4 Å of the sum of their covalent radii for a pair of B or P with B, Si, P or Ge), and their means are over the atoms. The mean bond length averages each kind of bond's median. The formation energy is from the elements' crystals and molecules, whose runs had their own cutoff and k-meshes, with no correction.", "check_against_measurements": {"summary": "Against measurements on amorphous metals, this method's mean error, and its root-mean-square error in a change, were: density 3% high and 9% (31 cases); Young's modulus 9% low and 17% (58 cases, and 2 with no value). Over amorphous materials of all sorts, they were 1% high and 2% for 50 bond lengths, and 1% high and 13% for 53 coordination numbers. No formation energy or thermal conductivity was compared. Magnetisations were compared almost only for alloys rich in Fe, Co and Ni. The spins start parallel, so a dilute alloy can keep a moment here and really be no ferromagnet, as Co₄₅Y₅₅ did, with 0.12 T. Moduli for which DFT relaxed the atoms under strain, as here, weren't compared with measurements. In those that were, a learned potential proposed how the atoms shift, which relaxes them less fully, and so gives stiffer values. So this record's method is probably further below measured moduli, on average, than that comparison shows.", "properties": {"density": {"bar": "missed, with an error in a change of 9%, against a bar of 5.5% and 80% for predicting no change", "least_change_taken_as_resolved": "10%"}, "Young's modulus": {"bar": "unchecked", "least_change_taken_as_resolved": "22%"}}}, "atoms_in_the_cell": {"B": 30, "Ni": 70}, "density_g_per_cm3": 8.059, "youngs_modulus_gpa": 143.553, "mean_coordination": 11.82, "mean_bond_length_angstrom": 2.32, "formation_energy_ev_per_atom": -0.156, "bulk_modulus_gpa": 231.023, "shear_modulus_gpa": 51.4, "failures": [], "structure_from_the_learned_potential": {"cubic_cell_side_angstrom": 9.699, "positions_angstrom": {"B": [[4.216, 0.646, 8.215], [2.632, 5.938, 0.803], [8.171, 6.234, 4.596], [9.099, 4.282, 1.802], [1.458, 7.411, 3.15], [3.213, 2.882, 3.436], [6.75, 9.604, 0.031], [3.458, 7.927, 7.086], [0.563, 8.44, 4.247], [9.475, 8.726, 7.222], [0.536, 0.664, 1.85], [2.193, 2.662, 0.294], [3.805, 0.077, 4.49], [7.452, 0.733, 2.909], [6.31, 7.099, 1.914], [7.77, 3.296, 5.375], [4.044, 4.347, 6.743], [4.251, 5.305, 0.064], [9.509, 7.243, 0.674], [3.486, 9.0, 1.594], [5.265, 5.735, 5.694], [6.38, 2.023, 5.817], [9.431, 4.897, 8.33], [4.356, 6.516, 4.304], [1.539, 1.648, 6.45], [6.885, 6.873, 8.361], [5.206, 4.046, 1.074], [0.741, 4.38, 5.373], [8.13, 1.148, 9.015], [6.761, 8.703, 5.71]], "Ni": [[8.989, 4.254, 3.793], [7.082, 4.091, 1.929], [0.324, 8.825, 9.222], [4.122, 2.309, 0.308], [5.975, 0.161, 4.222], [5.025, 3.166, 2.778], [8.026, 6.257, 2.555], [2.915, 6.187, 2.973], [2.234, 1.525, 4.514], [5.616, 3.73, 8.899], [4.556, 2.024, 4.916], [7.903, 0.703, 5.656], [0.011, 2.468, 5.366], [6.301, 9.031, 2.008], [4.393, 7.33, 0.941], [5.985, 3.913, 6.36], [6.408, 1.76, 1.394], [2.891, 8.922, 8.715], [8.368, 0.265, 1.171], [4.022, 0.999, 2.659], [1.181, 5.396, 7.007], [5.224, 5.624, 2.579], [0.302, 1.661, 0.099], [0.522, 3.221, 7.699], [9.482, 8.218, 2.377], [4.134, 4.49, 4.553], [4.362, 2.415, 7.295], [7.799, 2.569, 7.234], [3.135, 4.175, 1.513], [5.289, 8.195, 8.268], [9.329, 0.556, 3.675], [0.795, 9.629, 5.739], [0.739, 5.806, 2.003], [6.532, 7.403, 4.005], [2.319, 1.606, 8.271], [6.893, 6.721, 6.341], [8.68, 8.053, 5.431], [6.714, 4.913, 4.366], [8.675, 4.907, 6.107], [9.535, 0.949, 7.593], [7.582, 7.771, 0.369], [5.15, 5.795, 7.744], [1.955, 7.792, 1.153], [0.519, 6.315, 4.578], [3.263, 6.115, 6.141], [8.573, 5.52, 0.341], [8.865, 6.925, 7.894], [1.577, 2.368, 2.246], [7.435, 4.939, 8.075], [7.57, 9.05, 7.815], [2.283, 0.616, 0.787], [4.324, 8.264, 3.241], [6.996, 2.391, 3.861], [8.064, 3.111, 9.58], [1.931, 9.418, 2.985], [1.775, 4.205, 3.758], [2.501, 8.013, 4.867], [2.396, 3.449, 6.065], [4.765, 0.07, 0.34], [4.841, 7.963, 5.685], [0.781, 3.995, 0.343], [3.17, 0.202, 6.413], [3.175, 6.599, 8.621], [8.81, 2.366, 2.189], [5.608, 0.4, 6.617], [1.463, 7.718, 7.11], [6.173, 5.817, 0.323], [2.978, 4.142, 8.581], [1.033, 6.247, 9.245], [6.191, 1.435, 8.639]]}}, "structure_relaxed_by_dft": {"cubic_cell_side_angstrom": 9.703, "positions_angstrom": {"B": [[4.147, 0.756, 8.275], [2.659, 5.922, 0.819], [8.176, 6.229, 4.615], [9.137, 4.285, 1.817], [1.47, 7.416, 3.151], [3.225, 2.889, 3.449], [6.764, 9.619, 0.034], [3.465, 7.944, 7.07], [0.525, 8.428, 4.224], [9.487, 8.725, 7.239], [0.537, 0.63, 1.813], [2.202, 2.65, 0.338], [3.8, 0.052, 4.491], [7.454, 0.731, 2.931], [6.314, 7.096, 1.92], [7.782, 3.248, 5.419], [4.059, 4.38, 6.715], [4.258, 5.295, 0.059], [9.507, 7.212, 0.66], [3.501, 9.009, 1.605], [5.251, 5.736, 5.703], [6.365, 2.041, 5.866], [9.428, 4.903, 8.328], [4.376, 6.513, 4.306], [1.531, 1.65, 6.448], [6.895, 6.869, 8.383], [5.236, 4.004, 1.063], [0.754, 4.379, 5.393], [8.125, 1.133, 9.02], [6.787, 8.706, 5.728]], "Ni": [[8.974, 4.268, 3.807], [7.096, 4.132, 1.951], [0.296, 8.817, 9.253], [4.125, 2.294, 0.263], [5.99, 0.141, 4.242], [5.034, 3.165, 2.788], [8.07, 6.286, 2.563], [2.905, 6.164, 3.0], [2.223, 1.533, 4.508], [5.597, 3.732, 8.873], [4.547, 1.987, 4.907], [7.91, 0.711, 5.684], [0.009, 2.443, 5.305], [6.278, 9.05, 2.009], [4.391, 7.321, 0.929], [6.034, 3.96, 6.365], [6.418, 1.793, 1.395], [2.879, 8.967, 8.69], [8.353, 0.284, 1.187], [4.047, 0.992, 2.657], [1.209, 5.398, 7.026], [5.197, 5.614, 2.578], [0.287, 1.665, 0.097], [0.48, 3.234, 7.637], [9.539, 8.268, 2.297], [4.132, 4.474, 4.561], [4.399, 2.435, 7.231], [7.797, 2.554, 7.303], [3.146, 4.143, 1.513], [5.289, 8.2, 8.249], [9.348, 0.579, 3.651], [0.778, 9.64, 5.717], [0.747, 5.819, 2.003], [6.548, 7.404, 4.0], [2.3, 1.69, 8.269], [6.876, 6.72, 6.364], [8.69, 8.032, 5.472], [6.711, 4.929, 4.356], [8.683, 4.883, 6.128], [9.574, 0.945, 7.601], [7.568, 7.773, 0.382], [5.125, 5.81, 7.766], [1.994, 7.786, 1.135], [0.512, 6.307, 4.56], [3.261, 6.146, 6.122], [8.567, 5.501, 0.352], [8.886, 6.911, 7.903], [1.569, 2.339, 2.251], [7.438, 4.948, 8.084], [7.589, 9.052, 7.839], [2.298, 0.613, 0.767], [4.324, 8.234, 3.229], [6.966, 2.387, 3.886], [8.065, 3.124, 9.622], [1.943, 9.42, 2.991], [1.759, 4.185, 3.76], [2.486, 8.035, 4.872], [2.405, 3.428, 6.065], [4.777, 0.038, 0.325], [4.844, 7.996, 5.652], [0.787, 3.99, 0.318], [3.154, 0.216, 6.43], [3.165, 6.653, 8.628], [8.818, 2.387, 2.206], [5.578, 0.389, 6.619], [1.459, 7.722, 7.136], [6.176, 5.813, 0.329], [3.021, 4.184, 8.562], [1.041, 6.233, 9.254], [6.178, 1.427, 8.637]]}}, "run_times": ["tight r²SCAN relaxation in our DFT code, 6 runs (100 atoms): 21 to 41 s each on 16 vCPUs (AMD EPYC, Intel Xeon).", "r²SCAN relaxations in our DFT code at a strain of each sign, 24 runs (100 atoms): 27 to 96 s each on 16 vCPUs (AMD EPYC, Intel Xeon)."]}